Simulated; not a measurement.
{"formula": "CaCrO4", "space_group": "Cmcm", "property": "band gap under pressure", "method": {"name": "r²SCAN, from cells of slightly less and more volume with the shape and atoms relaxed, at 0 K", "program": "dft", "known_error": "In our tests of r²SCAN on nine mostly stiff crystals without moments, the gap's dE/d ln V was on average 1.0 eV from the measured one and its dE/dP 7 meV per GPa, though a soft crystal's error per GPa can be many times that."}, "notes": ["The remaining notes are on the crystal's structure and ground state.", "In a chromate or an alkali metal's vanadate, the gap in r²SCAN can be too wide, as four were by 15 to 23% in our tests."], "structure": {"cell": {"a": 7.213, "b": 6.289, "c": 7.215}, "sites": [["Ca", "4c", 0, 0.128, 0.25], ["Cr", "4c", 0, 0.6358, 0.25], ["O", "8f", 0, 0.2074, 0.5682], ["O", "8g", 0.1821, 0.4807, 0.25]], "relaxed_in": "r²SCAN", "starting_structure": "a calculated one from the Open Quantum Materials Database"}, "values": {"gap_slope_with_pressure_meV_per_GPa": -25.9, "gap_slope_with_log_volume_eV": 1.61, "least_direct_gap_slope_with_log_volume_eV": 1.61, "hydrostatic_bulk_modulus_GPa": 62.3}, "measured": ["Measured on CaCrO4 (I41/amd): bulk modulus 103.7 GPa.", "Measured on CaCrO4 (I41/amd): bulk modulus 103.7 GPa (powder, energy-dispersive X-ray diffraction in a diamond anvil cell)."], "ground_state": {"method": "r²SCAN", "program": "dft", "energy_above_hull_meV_per_atom": 22, "band_gap_eV": 2.58, "magnetic_order": "none"}, "notes_on_the_results": {"notes": ["With 2% less and more volume (steps of 0.02 in ln V), and the shape and atoms relaxed, the pressure changes by +1.31 and −1.19 GPa, which is a bulk modulus of 62.3 GPa. Each 1% of volume changes a by 0.41%, b by 0.31% and c by 0.28%.", "The r²SCAN gap changes by −33 meV when squeezed and by +31 meV when stretched, so dE/d ln V is 1.61 eV and dE/dP is −25.9 meV per GPa.", "The gap stays direct, so the least direct gap has nearly the same slope.", "The remaining notes are on the crystal's structure and ground state.", "The crystal lies 22 meV per atom above another structure of this formula, a measured one (COD 1010939) in space group I4_1/amd."]}, "run_times": {"this_property": ["r²SCAN relaxation in a fixed cell, 6 runs (12 atoms, 240 k-points): from 8 s (1 step) to 20 s (5 steps) on 16 vCPUs (Intel Xeon), summing to 76 s.", "r²SCAN single point with band energies, 3 runs (12 atoms, 72 k-points, bands at 42 k-points): 15 s each on 4 vCPUs (Intel Xeon), summing to 45 s.", "Together these used 23 vCPU-minutes."]}}